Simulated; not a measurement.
{"formula": "C7H12O10PbS", "space_group": "P-1", "property": "electric field gradients and quadrupole couplings", "method": {"name": "r²SCAN+rVV10", "program": "dft", "known_error": "In our tests on 74 crystals, 83 quadrupole couplings of various elements lay typically 10% from the measured ones, and within 25% four times in five, though small ones can be far off."}, "notes": ["The gradients are for atoms at rest. Vzz is the tensor's principal value of largest size. A coupling is the size of eQVzz/h, for the isotope's tabulated quadrupole moment Q (Stone, IAEA, INDC(NDS)-0833, 2021). A site's number counts its element's sites in the structure's order.", "Spin–orbit coupling is left out, which can move the gradients at and beside Pb. In our tests it moved some heavy elements' by next to nothing, and Bi's in Bi₂Se₃ by over half.", "We haven't compared a gradient at Pb with measurement, so the known error doesn't cover it.", "Our tests had no ²H. Where water or a CH₃, NH₃ or NH₄ group turns, a measured coupling is an average, and can be far smaller.", "The remaining notes are on the crystal's structure and ground state.", "The gap in r²SCAN+rVV10 is typically 20 to 30% too narrow, by our tests."], "caution": "Some of these results are doubtful; see the notes after them.", "structure": {"cell": {"a": 7.397, "b": 8.999, "c": 9.753, "alpha": 69.82, "beta": 76.94, "gamma": 78.94}, "sites": [["Pb", "2i", 0.2366, 0.1358, 0.4494], ["H", "2i", 0.0557, 0.5968, 0.7227], ["H", "2i", 0.0268, 0.2761, 0.9852], ["H", "2i", 0.0969, 0.8108, 0.7634], ["H", "2i", 0.0439, 0.5034, 0.3369], ["H", "2i", 0.2068, 0.4844, 0.1268], ["H", "2i", 0.2296, 0.202, 0.7744], ["H", "2i", 0.2651, 0.5916, 0.8767], ["H", "2i", 0.347, 0.6654, 0.7035], ["H", "2i", 0.3879, 0.4062, 0.0567], ["H", "2i", 0.399, 0.4503, 0.4027], ["H", "2i", 0.4145, 0.7495, 0.0713], ["H", "2i", 0.4924, 0.3147, 0.5257], ["C", "2i", 0.1013, 0.0529, 0.1471], ["C", "2i", 0.1108, 0.1604, 0.0032], ["C", "2i", 0.2144, 0.9048, 0.1701], ["C", "2i", 0.2245, 0.1185, 0.8856], ["C", "2i", 0.3296, 0.8643, 0.0515], ["C", "2i", 0.3339, 0.9698, 0.9079], ["C", "2i", 0.4586, 0.9274, 0.7816], ["O", "2i", 0.0093, 0.9135, 0.7354], ["O", "2i", 0.0318, 0.6854, 0.3731], ["O", "2i", 0.0663, 0.4171, 0.2932], ["O", "2i", 0.1839, 0.8441, 0.4579], ["O", "2i", 0.2311, 0.6515, 0.7762], ["O", "2i", 0.3072, 0.5074, 0.0397], ["O", "2i", 0.3732, 0.6515, 0.344], ["O", "2i", 0.4212, 0.1954, 0.1939], ["O", "2i", 0.4418, 0.3349, 0.4358], ["O", "2i", 0.4486, 0.0174, 0.6496], ["S", "2i", 0.1997, 0.7624, 0.3485]], "relaxed_in": "r²SCAN+rVV10", "starting_structure": "a measured one from the Crystallography Open Database"}, "values": {"sites": {"Pb": {"Vzz_1e21_V_per_m2": -16.5, "asymmetry": 0.14}, "H1": {"Vzz_1e21_V_per_m2": 3.14, "asymmetry": 0.12, "isotope": "2H", "quadrupole_coupling_size_MHz": 0.217, "highest_NQR_line_MHz": 0.169}, "H2": {"Vzz_1e21_V_per_m2": 2.89, "asymmetry": 0.09, "isotope": "2H", "quadrupole_coupling_size_MHz": 0.2, "highest_NQR_line_MHz": 0.154}, "H3": {"Vzz_1e21_V_per_m2": 2.24, "asymmetry": 0.17, "isotope": "2H", "quadrupole_coupling_size_MHz": 0.155, "highest_NQR_line_MHz": 0.123}, "H4": {"Vzz_1e21_V_per_m2": 3.49, "asymmetry": 0.12, "isotope": "2H", "quadrupole_coupling_size_MHz": 0.241, "highest_NQR_line_MHz": 0.188}, "H5": {"Vzz_1e21_V_per_m2": 3.25, "asymmetry": 0.13, "isotope": "2H", "quadrupole_coupling_size_MHz": 0.224, "highest_NQR_line_MHz": 0.176}, "H6": {"Vzz_1e21_V_per_m2": 2.87, "asymmetry": 0.05, "isotope": "2H", "quadrupole_coupling_size_MHz": 0.199, "highest_NQR_line_MHz": 0.151}, "H7": {"Vzz_1e21_V_per_m2": 2.49, "asymmetry": 0.17, "isotope": "2H", "quadrupole_coupling_size_MHz": 0.172, "highest_NQR_line_MHz": 0.136}, "H8": {"Vzz_1e21_V_per_m2": 3.47, "asymmetry": 0.1, "isotope": "2H", "quadrupole_coupling_size_MHz": 0.24, "highest_NQR_line_MHz": 0.185}, "H9": {"Vzz_1e21_V_per_m2": 3.87, "asymmetry": 0.1, "isotope": "2H", "quadrupole_coupling_size_MHz": 0.267, "highest_NQR_line_MHz": 0.207}, "H10": {"Vzz_1e21_V_per_m2": 3.22, "asymmetry": 0.12, "isotope": "2H", "quadrupole_coupling_size_MHz": 0.223, "highest_NQR_line_MHz": 0.173}, "H11": {"Vzz_1e21_V_per_m2": 2.86, "asymmetry": 0.06, "isotope": "2H", "quadrupole_coupling_size_MHz": 0.198, "highest_NQR_line_MHz": 0.151}, "H12": {"Vzz_1e21_V_per_m2": 3.67, "asymmetry": 0.09, "isotope": "2H", "quadrupole_coupling_size_MHz": 0.253, "highest_NQR_line_MHz": 0.196}, "C1": {"Vzz_1e21_V_per_m2": -3.38, "asymmetry": 0.24}, "C2": {"Vzz_1e21_V_per_m2": 1.84, "asymmetry": 0.44}, "C3": {"Vzz_1e21_V_per_m2": -1.55, "asymmetry": 0.72}, "C4": {"Vzz_1e21_V_per_m2": 3.69, "asymmetry": 0.05}, "C5": {"Vzz_1e21_V_per_m2": 3.61, "asymmetry": 0.24}, "C6": {"Vzz_1e21_V_per_m2": 1.52, "asymmetry": 0.73}, "C7": {"Vzz_1e21_V_per_m2": 3.79, "asymmetry": 0.44}, "O1": {"Vzz_1e21_V_per_m2": 14.1, "asymmetry": 0.39, "Vzz_axis": "at 47° to the line to its nearest atom, an H", "isotope": "17O", "quadrupole_coupling_size_MHz": 8.76, "highest_NQR_line_MHz": 2.55}, "O2": {"Vzz_1e21_V_per_m2": 12.4, "asymmetry": 0.12, "Vzz_axis": "towards a neighbouring S", "isotope": "17O", "quadrupole_coupling_size_MHz": 7.65, "highest_NQR_line_MHz": 2.29}, "O3": {"Vzz_1e21_V_per_m2": -12.0, "asymmetry": 0.85, "Vzz_axis": "at 89° to the line to its nearest atom, an H", "isotope": "17O", "quadrupole_coupling_size_MHz": 7.44, "highest_NQR_line_MHz": 2.02}, "O4": {"Vzz_1e21_V_per_m2": 12.6, "asymmetry": 0.13, "Vzz_axis": "towards a neighbouring S", "isotope": "17O", "quadrupole_coupling_size_MHz": 7.78, "highest_NQR_line_MHz": 2.33}, "O5": {"Vzz_1e21_V_per_m2": -11.3, "asymmetry": 0.87, "Vzz_axis": "at 88° to the line to its nearest atom, an H", "isotope": "17O", "quadrupole_coupling_size_MHz": 7.0, "highest_NQR_line_MHz": 1.89}, "O6": {"Vzz_1e21_V_per_m2": -13.1, "asymmetry": 0.77, "Vzz_axis": "at 87° to the line to its nearest atom, an H", "isotope": "17O", "quadrupole_coupling_size_MHz": 8.12, "highest_NQR_line_MHz": 2.23}, "O7": {"Vzz_1e21_V_per_m2": 12.4, "asymmetry": 0.05, "Vzz_axis": "towards a neighbouring S", "isotope": "17O", "quadrupole_coupling_size_MHz": 7.65, "highest_NQR_line_MHz": 2.29}, "O8": {"Vzz_1e21_V_per_m2": -10.5, "asymmetry": 0.81, "Vzz_axis": "at 85° to its shortest bond (to C)", "isotope": "17O", "quadrupole_coupling_size_MHz": 6.5, "highest_NQR_line_MHz": 1.77}, "O9": {"Vzz_1e21_V_per_m2": -12.1, "asymmetry": 0.85, "Vzz_axis": "at 88° to the line to its nearest atom, an H", "isotope": "17O", "quadrupole_coupling_size_MHz": 7.47, "highest_NQR_line_MHz": 2.02}, "O10": {"Vzz_1e21_V_per_m2": -11.3, "asymmetry": 0.81, "Vzz_axis": "at 87° to its shortest bond (to C)", "isotope": "17O", "quadrupole_coupling_size_MHz": 7.0, "highest_NQR_line_MHz": 1.91}, "S": {"Vzz_1e21_V_per_m2": -1.64, "asymmetry": 0.3, "isotope": "33S", "quadrupole_coupling_size_MHz": 2.75, "highest_NQR_line_MHz": 1.39}}}, "ground_state": {"method": "r²SCAN+rVV10", "program": "dft", "energy_above_hull_meV_per_atom": 105, "magnetic_order": "none"}, "notes_on_the_results": {"notes": ["By Löwdin's projections, O1's p orbital along the axis of Vzz holds 1.35 electrons, and the two across it 1.75 each on average; O4's p orbital along the axis of Vzz holds 1.45 electrons, and the two across it 1.77 each on average; O6's p orbital along the axis of Vzz holds 1.94 electrons, and the two across it 1.57 each on average. These counts move charge from anions to cations, so they compare only between sites with like neighbours, and to about 0.03 electron. In our tests such counts followed large changes of a gradient, but not always those of about 10%.", "Where the asymmetry is near 1, Vzz's sign and axis say little."]}, "run_times": {"this_property": ["r²SCAN+rVV10 single point with electric field gradients (62 atoms, 75 k-points): 34 s on 16 vCPUs (AMD EPYC).", "r²SCAN+rVV10 single point (62 atoms, 75 k-points): 50 s on 16 vCPUs (AMD EPYC).", "Together these used 22 vCPU-minutes."]}}